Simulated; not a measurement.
{"formula": "Ag3Cr3TiS8", "space_group": "Cm", "property": "Bader charges", "method": {"name": "r²SCAN, with Bader's analysis of the density", "program": "our DFT code", "known_error": "In our tests on over 100 crystals, our DFT code's and VASP's mean charges of an element differed by 0.01 e in the median, and by about 0.3 e at most, in perchlorates, where our DFT code's match a calculation with all the electrons."}, "notes": ["Sites are numbered by element in the order of the structure's list, and are given only where an element's atoms differ by 0.05 e or more.", "A Bader charge is not an oxidation state: in a salt it's usually smaller, and in an alloy it also counts how the atoms share the space.", "Our own script averages the atoms' charges, and gives any maximum of the density on a bond between two like atoms of a non-metal or metalloid to those atoms.", "The remaining notes are on the crystal's structure and ground state.", "r²SCAN can choose the wrong magnetic order, or give one to a crystal that really has none."], "caution": "The crystal's structure or ground state is in some doubt; see the notes after the results.", "values": {"mean_charges_e": {"Ag": 0.46, "Cr": 1.41, "Ti": 1.85, "S": -0.93}, "charges_of_unlike_sites_e": {"S1": -0.9, "S2": -0.9, "S3": -0.95, "S4": -0.9, "S5": -0.95, "S6": -0.95}, "mean_basin_volumes_Å3": {"Ag": 21.8, "Cr": 9.5, "Ti": 8.8, "S": 23.0}}, "structure": {"cell": {"a": 12.16, "b": 6.988, "c": 7.892, "beta": 121.06}, "sites": [["Ag", "2a", 0, 0, 0], ["Ag", "2a", 0.2659, 0, 0.072], ["Ag", "2a", 0.5414, 0, 0.9842], ["Cr", "2a", 0.8933, 0, 0.5272], ["Cr", "4b", 0.1446, 0.2517, 0.5314], ["Ti", "2a", 0.4145, 0, 0.5269], ["S", "2a", 0.1245, 0, 0.7179], ["S", "2a", 0.1664, 0, 0.3454], ["S", "2a", 0.6367, 0, 0.7419], ["S", "2a", 0.6651, 0, 0.3412], ["S", "4b", 0.3753, 0.2509, 0.725], ["S", "4b", 0.413, 0.2553, 0.3257]], "relaxed_in": "r²SCAN", "starting_structure": "a calculated one from the Alexandria database"}, "ground_state": {"method": "r²SCAN", "program": "our DFT code", "energy_above_hull_meV_per_atom": 14, "magnetic_order": "antiferromagnetic", "kind_of_order_is_decided_in_this_method": false}, "notes_on_the_results": {"notes": ["The remaining notes are on the crystal's structure and ground state.", "The crystal's relaxation began in space group R-3m with 15 atoms in the primitive cell, and didn't keep that symmetry.", "Without a U, the gap in r²SCAN of a compound with moments on an open d shell can be several times too narrow."]}, "run_times": {"this_property": ["Our DFT code, r²SCAN single point with Bader charges (30 atoms, 96 k-points, spin-polarised): 1.9 min on 16 vCPUs (AMD EPYC)."]}}